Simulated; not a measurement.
{"formula": "Hf2TiRh4As4", "space_group": "Pm", "property": "band gap", "method": {"name": "HSE06, without phonons or spin–orbit coupling", "program": "dft", "known_error": "In our tests HSE06 closed several narrow gaps, of up to 0.3 eV, and an optical one of 0.75 eV. A zero can also be false where the real crystal has a lower symmetry."}, "values": {"band_gap_eV": 0.0}, "structure": {"cell": {"a": 6.313, "b": 3.919, "c": 7.469, "beta": 90.37}, "sites": [["Hf", "1a", 0, 0, 0], ["Hf", "1b", 0.0696, 0.5, 0.6256], ["Ti", "1a", 0.511, 0, 0.1437], ["Rh", "1a", 0.3766, 0, 0.7595], ["Rh", "1a", 0.9077, 0, 0.3729], ["Rh", "1b", 0.1925, 0.5, 0.255], ["Rh", "1b", 0.7132, 0.5, 0.8869], ["As", "1a", 0.308, 0, 0.4371], ["As", "1a", 0.7571, 0, 0.6781], ["As", "1b", 0.3175, 0.5, 0.9471], ["As", "1b", 0.7747, 0.5, 0.2201]], "relaxed_in": "r²SCAN", "starting_structure": "a calculated one from the Open Quantum Materials Database"}, "ground_state": {"method": "r²SCAN", "program": "dft", "energy_above_hull_meV_per_atom": 87, "band_gap_eV": 0.0, "band_gap_with_spin_orbit_eV": 0.0, "magnetic_order": "none"}, "run_times": {"this_property": ["HSE06 single point with band energies (11 atoms, 105 k-points, bands at 13 k-points): 2.7 min on 16 vCPUs (Intel Xeon)."]}}